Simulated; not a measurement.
{"formula": "NdPd2Si", "space_group": "Pnma", "property": "plasma frequency and Fermi velocity", "method": {"name": "r²SCAN", "program": "Our DFT code and BoltzTraP2 26.3.1", "known_error": "In our tests on 28 metals, its plasma frequencies missed the measured ones by 13% in the median and were mostly too high, most of all in the magnets Fe and FeSn, at 1.7 and 2.6 times the measured."}, "notes": ["BoltzTraP2 interpolated the bands from 2160 irreducible k-points. The sums over the Fermi surface are at 300 K, without spin–orbit coupling. The plasma frequency is Drude's, unscreened. All electrons are taken to have one mean free path λ, which isn't calculated. Correlations that make electrons heavier are left out.", "The remaining notes are on the crystal's structure and ground state.", "Nd is calculated as trivalent, with its 4f electrons held in the core, so their moment and levels are left out. Its PAW file is pslibrary's, regenerated with an added f projector that was set by agreement with VASP."], "structure": {"cell": {"a": 7.555, "b": 6.904, "c": 5.676}, "sites": [["Nd", "4c", 0.0311, 0.25, 0.1459], ["Pd", "8d", 0.1736, 0.0524, 0.5928], ["Si", "4c", 0.3745, 0.25, 0.8513]], "relaxed_in": "r²SCAN", "starting_structure": "a calculated one from the Materials Project"}, "values": {"plasma_frequency_eV": 2.35, "rms_fermi_velocity_1e5_m_per_s": 3.11, "resistivity_times_mean_free_path_1e-16_ohm_m2": 29.7, "lowest_plasma_frequency_eV": 1.68, "highest_plasma_frequency_eV": 2.65, "resistivity_times_mean_free_path_along_best_axis_1e-16_ohm_m2": 23.4, "resistivity_times_mean_free_path_along_worst_axis_1e-16_ohm_m2": 58.6}, "ground_state": {"method": "r²SCAN", "program": "our DFT code", "energy_above_hull_meV_per_atom": 0, "magnetic_order_without_4f_moments": "none"}, "notes_on_the_results": {"notes": ["The plasma frequency is 2.65 eV along b, 2.58 along a and 1.68 along c, with a root mean square of 2.35. On their own k-mesh, these sums have 0.40 states per eV and atom at the Fermi level.", "The resistivity times λ is 23.4 × 10⁻¹⁶ Ω m² along b, 24.3 along a and 58.6 along c, with a harmonic mean of 29.7."]}, "run_times": {"this_property": ["Our DFT code, r²SCAN single point with band energies, 12 runs (16 atoms, 160 k-points): from 15 s (bands at 54 k-points) to 72 s (bands at 720 k-points) on 16 vCPUs (AMD EPYC), summing to 7.2 min.", "BoltzTraP2, band interpolation and Boltzmann transport, 5 runs (16 atoms): from 2 s (6 bands, 54 irreducible k-points) to 25 s (7 bands, 2,160 irreducible k-points) on 4 vCPUs (Intel Xeon), summing to 38 s.", "Together these used 2.0 vCPU-hours."]}}